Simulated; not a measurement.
{"formula": "MgZn7O8", "space_group": "P3m1", "property": "point defect", "of": {"defect": "interstitial Zn"}, "method": {"name": "HSE06 supercell at one k-point, with the atoms held where r²SCAN left them after a search in PBEsol, and corrected for its size", "program": "VASP 6.6.1, with our DFT code for the band gap and the permittivities, and pydefect 0.10.1 for the correction", "known_error": "This sort of defect wasn't checked systematically, but donors' levels deeper than 0.1 eV were 0.3 eV from measured ones on average, and anion vacancies' 0.5 eV."}, "notes": ["Charges from +2 to 0 were calculated, in a supercell of 96 atoms whose images lie 10.4 Å apart. There, at one mean-value k-point, away from Γ, VASP relaxed six defect structures with PBEsol, and then, with r²SCAN, the best at each charge that the defect held. A relaxation stops, often at its first step in the second functional, once it is predicted to gain under 4 meV more in the first or 8 meV in the second, and that gain is counted. One that runs out of steps may have up to 50 meV left. The size correction (after Kumagai and Oba) uses a static permittivity of 8.2 to 9.1 by axis.", "Only its likeliest places were calculated, so a lower one may have been missed. Only the nearest neighbours are listed, so longer bonds may be left out.", "The remaining notes are on the crystal's structure and ground state.", "The gap of an oxide of Zn, Cd, In or tetravalent Sn in r²SCAN is often half the real one."], "caution": "Some of these results are doubtful; see the notes after them.", "structure": {"cell": {"a": 6.478, "c": 5.199}, "sites": [["Mg", "1a", 0, 0, 0], ["Zn", "1b", "1/3", "2/3", 0.4987], ["Zn", "3d", 0.5007, 0.4993, 0.998], ["Zn", "3d", 0.8332, 0.1668, 0.5005], ["O", "1a", 0, 0, 0.3792], ["O", "1b", "1/3", "2/3", 0.8799], ["O", "3d", 0.5001, 0.4999, 0.3796], ["O", "3d", 0.8342, 0.1658, 0.8809]], "relaxed_in": "r²SCAN", "starting_structure": "a calculated one from the Materials Project"}, "values": {"host_band_gap_eV": 2.82, "stable_charges": [2, 1, 0], "further_charges_may_be_stable": true, "transition_levels": [{"charges": "+2/+1", "above_valence_band_eV": 2.64, "below_conduction_band_eV": 0.18, "kind": "shallow donor"}, {"charges": "+1/0", "above_valence_band_eV": 2.77, "below_conduction_band_eV": 0.04, "kind": "shallow donor"}]}, "ground_state": {"method": "r²SCAN", "program": "our DFT code", "energy_above_hull_meV_per_atom": 12, "magnetic_order": "none"}, "notes_on_the_results": {"notes": ["VASP then ran HSE06 on two of the defect's structures and on the perfect cell, with the atoms held. Those are the states that were stable in r²SCAN or might become so, and the hybrid hasn't tested any other charge. The valence-band top is the perfect cell's highest level, moved by r²SCAN's step from its k-point to the true top, and the gap of 2.8 eV is HSE06's by our DFT code.", "As the Fermi level rises through the gap, the defect's charge goes from +2 to +1, then 0. (+2/+1) is shallow: no deeper state of its electron was found, and a hydrogen-like model with a calculated band mass of 0.23 free-electron masses binds it by roughly 0.18 eV. (+1/0) is shallow: no deeper state of its electron was found, and a hydrogen-like model with a calculated band mass of 0.23 free-electron masses binds it by roughly 0.044 eV. No negative state was found to be stable in the gap.", "Counting from the valence-band top, the study from r²SCAN's energies, in the same gap, has (+2/+1) shallow, about 0.18 eV from the conduction-band bottom by a hydrogen-like model; (+1/0) shallow, about 0.044 eV from the conduction-band bottom by a hydrogen-like model.", "At a charge of +2, it has 6 O at 2.02 to 2.35 Å and 3 Zn at 2.44 Å.", "In HSE06 some of the charge is in a band at a charge of +1, so that state is left out.", "No run was made at a negative charge, since the search stops where PBEsol shows no level of the defect's own for more electrons, so such a state isn't ruled out.", "These further numbers aren't settled. A state at a charge of +1 isn't counted, since some of the charge is in a band. If it is counted, then by HSE06's own states, at +2 and +1, (+2/+1) lies 0.18 eV below the conduction-band bottom. The energy of so spread an electron depends on the cell. At its one k-point, the perfect crystal's lowest empty level lies 0.69 eV above the conduction-band bottom, and the electron gains up to 0.12 eV by exchange with itself.", "A shallow level's depth isn't the hybrid's own, since the model takes its mass and permittivity from the study in r²SCAN. HSE06 often makes so wide a gap too narrow, by a few tenths of an eV or, in the widest, by over 2 eV, so levels may lie further from one edge or both than is given, and one just inside the true gap may be missed."]}, "run_times": {"this_property": ["Our DFT code, r²SCAN single point (16 atoms, 60 k-points): 10 s on 4 vCPUs (Intel Xeon 6975P-C).", "Our DFT code, HSE06 single point (16 atoms, 60 k-points): 25 s on 16 vCPUs (AMD EPYC).", "Our DFT code, r²SCAN single point with band energies (16 atoms, 150 k-points, bands at 4 k-points): 10 s on 4 vCPUs (AMD EPYC).", "Our DFT code, r²SCAN DFPT Γ-point phonons, permittivity and Born charges with their ground state (16 atoms, 150 k-points, further k-points of its own for the field's response): 1.8 min on 16 vCPUs (Intel Xeon).", "pydefect, finite-size charge corrections, 7 runs: 1 to 4 s each on 4 vCPUs, summing to 19 s.", "Its runs, timed or not, include those on the perfect crystal, and the semilocal search for the defect's structures."]}}